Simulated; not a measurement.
{"formula": "Li3PO4", "space_group": "Pmn2_1", "property": "point defect", "of": {"defect": "Pm on Li's site", "site": ["Li", "2a", 0, 0.1581, 0]}, "method": {"name": "HSE06 supercell at one k-point, with the atoms held where r²SCAN left them after a search in PBEsol, and corrected for its size, with the 4f electrons of Pm held in the core, as many as Pm³⁺ has", "program": "VASP 6.6.1, with our DFT code for the band gap and the permittivities, and pydefect 0.10.1 for the correction", "known_error": "This sort of defect wasn't checked systematically, but donors' levels deeper than 0.1 eV were 0.3 eV from measured ones on average, and anion vacancies' 0.5 eV; any level at which the 4f shell of Pm gains or loses an electron is missing, and so is any charge that needs one."}, "notes": ["VASP then ran HSE06 on six of the defect's structures and on the perfect cell, with the atoms held. Those are the states that were stable in r²SCAN or might become so, and the hybrid hasn't tested any other charge. The valence-band top is the perfect cell's highest level, moved by r²SCAN's step from its k-point to the true top, and the gap of 8.0 eV is HSE06's by our DFT code.", "The 4f electrons of Pm are held in the core, so any band edge, level or trapping that they would bring is left out.", "Only the nearest neighbours are listed, so longer bonds may be left out.", "The remaining notes are on the crystal's structure and ground state.", "The gap in r²SCAN is typically 20 to 30% too narrow, by our tests."], "caution": "Some of these results are doubtful; see the notes after them.", "structure": {"cell": {"a": 6.086, "b": 5.213, "c": 4.83}, "sites": [["Li", "2a", 0, 0.1581, 0], ["Li", "4b", 0.2473, 0.3272, 0.5009], ["P", "2a", 0, 0.8254, 0.509], ["O", "2a", 0, 0.1065, 0.4072], ["O", "2a", 0, 0.8198, 0.8285], ["O", "4b", 0.2082, 0.6865, 0.4026]], "relaxed_in": "r²SCAN", "starting_structure": "a measured one from the Crystallography Open Database"}, "values": {"host_band_gap_eV": 8.01, "stable_charges": [2, 0, -1, -2], "transition_levels": [{"charges": "+2/0", "above_valence_band_eV": 5.2, "below_conduction_band_eV": 2.81}, {"charges": "0/-1", "above_valence_band_eV": 7.28, "below_conduction_band_eV": 0.73}, {"charges": "-1/-2", "above_valence_band_eV": 7.39, "below_conduction_band_eV": 0.62}]}, "ground_state": {"method": "r²SCAN", "program": "our DFT code", "energy_above_hull_meV_per_atom": 0, "magnetic_order": "none"}, "notes_on_the_results": {"notes": ["Charges from +2 to −4 were calculated, in a supercell of 128 atoms whose images lie 11.4 Å apart. There, at one mean-value k-point, away from Γ, VASP relaxed 29 defect structures with PBEsol, and then, with r²SCAN, the best at each charge that the defect held. A relaxation stops, often at its first step in the second functional, once it is predicted to gain under 4 meV more in the first or 8 meV in the second, and that gain is counted. One that runs out of steps may have up to 50 meV left. The size correction (after Kumagai and Oba) uses a static permittivity of 5.0 to 5.7 by axis. Of two sites it is on the one that is lowest at a charge of +2, by 0.79 eV in PBEsol. Its other charges were started only there, and on another site its levels may differ.", "As the Fermi level rises through the gap, the defect's charge goes from +2 to 0, then −1, then −2. (+2/0) lies 5.20 eV above the valence-band top and 2.81 eV below the conduction-band bottom. It takes more than one electron at once (negative U), and there the charge +1 lies 0.21 eV higher. (0/−1) lies 7.28 eV above the valence-band top and 0.73 eV below the conduction-band bottom. (−1/−2) lies 7.39 eV above the valence-band top and 0.62 eV below the conduction-band bottom.", "Counting from the valence-band top, the study from r²SCAN's energies, in the same gap, has (+2/0) at 5.19 eV; (0/−2) at 7.27 eV.", "At a charge of +2, it has 5 O at 2.23 to 2.65 Å, where Li had 4 O at 1.95 to 2.01 Å, and lies 0.7 Å off the site. At a charge of 0, it has 4 O at 2.05 to 2.49 Å, where Li had 4 O at 1.95 to 2.01 Å, and lies 0.6 Å off the site, and one O atom has moved 1.2 Å off its site. At a charge of −1, with one unpaired electron and 80% of the atoms' spin on one Pm, it has 3 O at 2.08 to 2.45 Å, where Li had 4 O at 1.95 to 2.01 Å (of which 1 O is now 2.64 Å away), and lies 0.7 Å off the site, and one O atom has moved 1.3 Å away from the defect's site. At a charge of −2, it has 3 O at 2.16 to 2.45 Å and 1 Li at 2.56 Å, where Li had 4 O at 1.95 to 2.01 Å (of which 2 O are now 2.66 Å away), and lies 1.2 Å off the site, and 2 O atoms have moved 1.2 to 1.5 Å off their sites.", "The charge −1 is stable by only 0.05 eV, which is within this method's error, so it may not be stable at all. HSE06 often makes so wide a gap too narrow, by a few tenths of an eV or, in the widest, by over 2 eV, so levels may lie further from one edge or both than is given, and one just inside the true gap may be missed."]}, "run_times": {"this_property": ["Our DFT code, r²SCAN single point (16 atoms, 72 k-points): 5 s on 4 vCPUs (AMD EPYC 9R45).", "Our DFT code, HSE06 single point with band energies (16 atoms, 36 k-points, bands at 4 k-points): 35 s on 16 vCPUs (AMD EPYC).", "Our DFT code, r²SCAN single point with band energies (16 atoms, 108 k-points, bands at 4 k-points): 9 s on 4 vCPUs (AMD EPYC).", "Our DFT code, r²SCAN DFPT Γ-point phonons, permittivity and Born charges with their ground state (16 atoms, 72 k-points, further k-points of its own for the field's response): 23 s on 16 vCPUs (AMD EPYC).", "pydefect, finite-size charge corrections, 35 runs: 2 to 3 s each on 4 vCPUs, summing to 81 s.", "Its runs, timed or not, include those on the perfect crystal, and the semilocal search for the defect's structures."]}}